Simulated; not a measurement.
{"formula": "Zr4CuSb7", "space_group": "P4bm", "property": "electric field gradients and quadrupole couplings", "method": {"name": "r²SCAN", "program": "dft", "known_error": "In our tests on 74 crystals, 83 quadrupole couplings of various elements lay typically 10% from the measured ones, and within 25% four times in five, though small ones can be far off."}, "notes": ["The gradients are for atoms at rest. Vzz is the tensor's principal value of largest size. A coupling is the size of eQVzz/h, for the isotope's tabulated quadrupole moment Q (Stone, IAEA, INDC(NDS)-0833, 2021). A site's number counts its element's sites in the structure's order.", "Spin–orbit coupling is left out, which can move the gradients at and beside Sb. In our tests it moved some heavy elements' by next to nothing, and Bi's in Bi₂Se₃ by over half."], "caution": "Some of these results are doubtful; see the notes after them.", "values": {"sites": {"Zr1": {"Vzz_1e21_V_per_m2": -1.03, "asymmetry": 0.0, "isotope": "91Zr", "quadrupole_coupling_size_MHz": 4.39, "highest_NQR_line_MHz": 1.32}, "Zr2": {"Vzz_1e21_V_per_m2": -1.56, "asymmetry": 0.03, "isotope": "91Zr", "quadrupole_coupling_size_MHz": 6.65, "highest_NQR_line_MHz": 1.99}, "Zr3": {"Vzz_1e21_V_per_m2": -1.27, "asymmetry": 0.43, "isotope": "91Zr", "quadrupole_coupling_size_MHz": 5.42, "highest_NQR_line_MHz": 1.57}, "Zr4": {"Vzz_1e21_V_per_m2": -1.03, "asymmetry": 0.91, "isotope": "91Zr", "quadrupole_coupling_size_MHz": 4.38, "highest_NQR_line_MHz": 1.18}, "Cu": {"Vzz_1e21_V_per_m2": 1.18, "asymmetry": 0.29, "Vzz_axis": "at 66° to its shortest bond (to Sb)", "isotope": "63Cu", "quadrupole_coupling_size_MHz": 6.25, "highest_NQR_line_MHz": 3.17}, "Sb1": {"Vzz_1e21_V_per_m2": 3.5, "asymmetry": 0.0, "isotope": "121Sb", "quadrupole_coupling_size_MHz": 46.0, "highest_NQR_line_MHz": 13.8}, "Sb2": {"Vzz_1e21_V_per_m2": 6.83, "asymmetry": 0.45, "isotope": "121Sb", "quadrupole_coupling_size_MHz": 89.6, "highest_NQR_line_MHz": 25.9}, "Sb3": {"Vzz_1e21_V_per_m2": -24.1, "asymmetry": 0.61, "isotope": "121Sb", "quadrupole_coupling_size_MHz": 317, "highest_NQR_line_MHz": 89.5}, "Sb4": {"Vzz_1e21_V_per_m2": 3.84, "asymmetry": 0.52, "isotope": "121Sb", "quadrupole_coupling_size_MHz": 50.4, "highest_NQR_line_MHz": 14.4}, "Sb5": {"Vzz_1e21_V_per_m2": 5.06, "asymmetry": 0.17, "isotope": "121Sb", "quadrupole_coupling_size_MHz": 66.4, "highest_NQR_line_MHz": 19.8}, "Sb6": {"Vzz_1e21_V_per_m2": -27.3, "asymmetry": 0.44, "isotope": "121Sb", "quadrupole_coupling_size_MHz": 358, "highest_NQR_line_MHz": 104}}}, "structure": {"cell": {"a": 11.226, "c": 8.772}, "sites": [["Zr", "2a", 0, 0, 0], ["Zr", "2b", 0.5, 0, 0.0179], ["Zr", "4c", 0.2458, 0.7458, 0.008], ["Zr", "8d", 0.0046, 0.7507, 0.4804], ["Cu", "4c", 0.3743, 0.8743, 0.7408], ["Sb", "2a", 0, 0, 0.3541], ["Sb", "2b", 0.5, 0, 0.3676], ["Sb", "4c", 0.1075, 0.6075, 0.7427], ["Sb", "4c", 0.2529, 0.7529, 0.3592], ["Sb", "8d", 0.0032, 0.249, 0.1273], ["Sb", "8d", 0.1249, 0.1429, 0.7434]], "relaxed_in": "r²SCAN", "starting_structure": "a calculated one from the Materials Project"}, "ground_state": {"method": "r²SCAN", "program": "dft", "energy_above_hull_meV_per_atom": 0, "magnetic_order": "none"}, "notes_on_the_results": {"notes": ["By Löwdin's projections, Cu's d orbitals hold 9.73 electrons, and dxy + dx²−y² − (dxz + dyz)/2 − dz² is −0.03, with z along the axis of Vzz. These counts move charge from anions to cations, so they compare only between sites with like neighbours, and to about 0.03 electron. A positive imbalance makes Vzz more positive, but uneven p orbitals, which aren't counted, often outweigh it.", "At Zr1, Zr2, Zr3, Zr4, Sb1, Sb2, Sb3, Sb4, Sb5 and Sb6, a coarser mesh of k-points may change the gradient by up to a quarter, or by 0.04 × 10²¹ V/m² where it is small.", "Where the asymmetry is near 1, Vzz's sign and axis say little."]}, "run_times": {"this_property": ["r²SCAN single point with electric field gradients, 2 runs (48 atoms): 62 s (54 k-points) and 94 s (96 k-points) on 16 vCPUs (AMD EPYC).", "r²SCAN single point (48 atoms, 96 k-points): 3.2 min on 16 vCPUs (AMD EPYC).", "Together these used 93 vCPU-minutes."]}}